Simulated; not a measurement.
{"formula": "TiVO4", "space_group": "C2", "property": "refractive index and optical absorption", "method": {"name": "r²SCAN+U by independent particles, moved to HSE06's gap, without excitons, local fields, phonons or spin–orbit coupling", "program": "dft", "known_error": "We have no test on magnets, and in our tests on 54 other crystals with direct gaps over 1.2 eV, it missed the refractive index measured below the gap by 3% on average."}, "notes": ["HSE06 can hold up moments and open a false gap in a compound that is really a metal, as many with one d electron or a mixed valence are.", "The onsets share the error of HSE06's gap. In our tests on seven magnetic oxides of Ti or V, HSE06's gap was 0.9 to 2.2 eV wider than the measured one.", "Coordinates of k are in the reciprocal axes of the conventional cell.", "The remaining notes are on the crystal's structure and ground state.", "r²SCAN+U can choose the wrong magnetic order, or give one to a crystal that really has none.", "A U can give moments to a compound with one d electron that really has none, as it does the metal SrVO₃, and VO₂, whose ions really pair.", "With a U, an order of the d orbitals can distort a crystal far more than it really does."], "caution": "Some of these results are doubtful; see the notes after them.", "values": {"refractive_index_at_long_wavelengths": 2.36, "electronic_permittivity": 5.59, "refractive_index_at_589_nm": 2.61, "refractive_index_at_589_nm_by_polarisation": {"perpendicular to the bc plane": 2.34, "along c": 2.66, "along b": 2.8}, "birefringence_at_long_wavelengths": 0.194, "birefringence_at_589_nm": 0.452, "abbe_number": null, "onset_of_direct_absorption_at_1_per_μm_eV": 2.12, "onset_above_band_gap_eV": 0.16, "onset_of_direct_absorption_at_10_per_μm_eV": 2.59, "direct_absorption_at_589_nm_per_μm": 0.86, "efficiency_of_an_ideal_solar_cell_0.5_μm_thick_by_direct_absorption_percent": 19.2}, "structure": {"cell": {"a": 19.88, "b": 5.304, "c": 5.309, "beta": 105.24}, "sites": [["Ti", "2a", 0, 0, 0], ["Ti", "2b", 0, 0.4796, 0.5], ["Ti", "4c", 0.2475, 0.9803, 0.7579], ["V", "4c", 0.1223, 0.7287, 0.8914], ["V", "4c", 0.1274, 0.2326, 0.3908], ["O", "4c", 0.0189, 0.2368, 0.2711], ["O", "4c", 0.025, 0.7366, 0.7749], ["O", "4c", 0.1044, 0.9925, 0.1141], ["O", "4c", 0.1055, 0.4795, 0.5921], ["O", "4c", 0.1436, 0.4891, 0.1314], ["O", "4c", 0.1459, 0.9757, 0.6539], ["O", "4c", 0.225, 0.2316, 0.47], ["O", "4c", 0.2305, 0.7376, 0.9892]], "relaxed_in": "r²SCAN+U (U = 1.4 eV on Ti and 1 eV on V)", "starting_structure": "a calculated one from the Materials Project"}, "ground_state": {"method": "r²SCAN+U", "program": "dft", "energy_above_hull_meV_per_atom": 27, "magnetic_order": "ferromagnetic", "kind_of_order_is_decided_in_this_method": false}, "notes_on_the_results": {"notes": ["Every transition is moved up by 1.43 eV, which makes the least direct gap 1.96 eV, as in HSE06. That is also its band gap.", "The transition across r²SCAN+U's least direct gap, at the zone-boundary point k = (1, 0, 0), is forbidden or nearly so: its Kane energy 2|p|²/m is under 0.01 eV. The first transition at that point whose mean Kane energy is 1 eV or more lies 1.99 eV higher.", "Some polarisation reaches 1 per μm at 2.08 eV, and at 2.57 eV all of them do, a spread of 0.49 eV. The first polarisation lies at 4° from c and the last nearly perpendicular to the bc plane, 89° apart.", "Up to 9 eV, the mean ε₂, smoothed by 0.1 eV, has peaks of 2.0 at 2.7 eV and 7.0 at 6.0 eV.", "Light of 589 nm lies above the direct gap, so the index there is the real part of a complex one, which we haven't tested and which can change fast with the wavelength. The mean index rises by 0.2654 from 656 to 486 nm, for an Abbe number of 6.1, which doesn't count, since the crystal absorbs at or near those wavelengths.", "Sunlight (AM1.5G) offers 15.6 mA/cm² above the band gap of 1.96 eV, of which a film 500 nm thick on a mirror, with no reflection at its front, absorbs 12.6. With only the radiative loss of a perfect absorber with that gap, a film's efficiency would be 19.2%. That is as uncertain as the absorption near the edge.", "The shift exceeds the gap that it corrects, so the strength of the absorption near the edge is uncertain. Where that absorption is strong, the index is uncertain too, even at long wavelengths. In a magnet one shift for all transitions is crude, and those within an ion's own shell, which colour many such crystals, are missing.", "The remaining notes are on the crystal's structure and ground state.", "The crystal's relaxation began in space group I-42d with 24 atoms in the primitive cell, and didn't keep that symmetry.", "Another structure of this formula, one from Alexandria in space group C2/m, lies 22 meV per atom below the crystal.", "The magnetic order is undecided, since the lowest states are too close to rank with confidence.", "The gap depends on the order: in r²SCAN+U and on the same k-points, another state, with opposed spins and no net moment, has a gap that is 0.11 eV wider."]}, "run_times": {"this_property": ["HSE06 single point with band energies (24 atoms, 36 k-points, bands at 3 k-points, spin-polarised): 2.6 min on 16 vCPUs (Intel Xeon).", "r²SCAN+U single point with independent-particle optics (24 atoms, 144 k-points, 203 bands, k·p interpolation between the k-points, spin-polarised): 85 s on 16 vCPUs (AMD EPYC).", "r²SCAN+U single point with independent-particle optics (24 atoms, 144 k-points, 1 k-point for the optics, 70 empty bands, spin-polarised): 2.0 min on 16 vCPUs (Intel Xeon).", "Together these used 96 vCPU-minutes."]}}